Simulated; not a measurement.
{"formula": "HfNiRuZn", "space_group": "Pmmm", "property": "optical response and colour of a metal", "method": {"name": "r²SCAN", "program": "dft", "known_error": "In our tests on 21 metals, its reflectance near 633 nm missed the measured one by 4 percentage points in the median, but by 19 to 28 in copper, TiN and AuAl₂, and in an earlier test by 38 in VN."}, "notes": ["The spectrum is that of independent particles, without local fields or spin–orbit coupling. The free electrons' damping isn't calculated, but taken as 0.1 eV. The transitions between bands are smeared by 0.1 eV, and their lifetimes, which would smooth peaks and dips, are left out.", "A reflectance is a flat surface's at normal incidence, and the colour is that of its mirror reflection in daylight. They and ε are means over polarisations. The film is free-standing and has that mean ε, and the sunlight is AM1.5G. The sphere is far smaller than the wavelength, and a value for a range is a mean over photon energy.", "The lowest plasmon is taken as the first energy at which ε₁ rises through zero with an ε₂ under 2, or under 5 if that zero is sharp. The strongest peak of energy loss can lie far higher. Over 8 eV ε₁ often grazes zero, so the plasmon can be many eV wide, and another zero could have counted. Its energy hasn't been tested against measurement."], "values": {"unscreened_plasma_energy_of_free_electrons_eV": 3.03, "least_unscreened_plasma_energy_over_polarisations_eV": 2.7, "polarisation_of_plasmon_and_onset": "along a", "lowest_plasmon_eV": 16.77, "interband_onset_eV": null, "reflectance_percent": {"450 nm": 51, "550 nm": 57, "633 nm": 60, "650 nm": 59}, "permittivity_at_633_nm": {"ε1": 4.5, "ε2": 31}, "interband_ε2": {"0.5 eV": 37, "0.75 eV": 34, "1 eV": 28, "1.25 eV": 31, "1.5 eV": 31, "2 eV": 29, "3 eV": 14, "5 eV": 11}, "colour_CIELAB": {"L*": 80, "a*": -1, "b*": 6, "C*": 6}, "sunlight_absorbed_by_an_opaque_piece_percent": 43, "daylight_through_a_10_nm_film_percent": 16, "width_of_hyperbolic_range_eV": 0.0, "absorption_of_a_small_sphere_in_water_um2_per_um3": {"400 to 700 nm": 12, "700 to 1350 nm": 3.5}, "mean_interband_ε2_from_800_to_2500_nm": 32}, "structure": {"cell": {"a": 3.372, "b": 4.081, "c": 4.148}, "sites": [["Hf", "1a", 0, 0, 0], ["Ni", "1d", 0.5, 0, 0.5], ["Ru", "1f", 0.5, 0.5, 0], ["Zn", "1g", 0, 0.5, 0.5]], "relaxed_in": "r²SCAN", "starting_structure": "a calculated one from the Alexandria database"}, "ground_state": {"method": "r²SCAN", "program": "dft", "energy_above_hull_meV_per_atom": 94, "magnetic_order": "none"}, "notes_on_the_results": {"notes": ["The free electrons' plasma energy is 3.03 eV (3.5 along a, 2.9 along b and 2.7 along c). The plasmon is given for light polarised along a, where the crystal conducts best. That polarisation's ε₁ first rises through zero at 0.97 eV, but with an ε₂ of 19 that is too damped to count as a plasmon. The lowest zero that is sharp, or has little loss, is the plasmon at 16.77 eV.", "Up to 8 eV, the mean ε₂ of the transitions between bands has a local peak of 21 at 3.8 eV. For light polarised along a, the ε₂ of the transitions between bands is already over 1 at 0.3 eV, the lowest energy that is looked at, so no onset is given. A clear window, in which it stays under 1 just above the plasmon, is looked for only where the plasmon lies under 5 eV.", "At 633 nm, by axis, ε is −1.0 + 27i along a, 17 + 35i along b and −2.6 + 30i along c. Depending on the polarisation, it reflects 59% along a, 58% along b and 61% along c, a contrast of 3 points.", "Between 0.5 and 5 eV, a small sphere of it in water absorbs with its most prominent peak at 3.32 eV, where its cross-section for each volume is 20 μm² per μm³ and ε is 2.3 + 12i for the polarisation that absorbs most. By 5 eV that cross-section has risen further, to 48. The sphere's plasmon needs ε₁ near −3.5 and a small ε₂.", "From 1.90 eV to 3.01 eV, ε₁ is negative for one polarisation and positive for another, and that is the widest of several such stretches. But to count as hyperbolic it has to be larger in size than ε₂ in both, and no such range is 0.05 eV wide. Within that stretch it comes nearest at 2.80 eV, where ε is 5.2 + 16i along a, −5.0 + 15i along b and 0.01 + 13i along c."]}, "run_times": {"this_property": ["r²SCAN single point with independent-particle optics (4 atoms, 1,008 k-points, 504-point k-mesh for the optics, 71 bands, k·p interpolation between the k-points): 43 s on 4 vCPUs (Intel Xeon)."]}}